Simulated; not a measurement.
{"formula": "GaAl14Ge", "space_group": "Amm2", "property": "electric field gradients and quadrupole couplings", "method": {"name": "r²SCAN", "program": "dft", "known_error": "In our tests on 74 crystals, 83 quadrupole couplings of various elements lay typically 10% from the measured ones, and within 25% four times in five, though small ones can be far off."}, "caution": "Some of these results are doubtful; see the notes after them.", "values": {"sites": null}, "structure": {"cell": {"a": 9.311, "b": 5.683, "c": 9.758}, "sites": [["Ga", "2a", 0, 0, 0], ["Al", "2b", 0.5, 0, 0.1664], ["Al", "2b", 0.5, 0, 0.6664], ["Al", "4c", 0.25, 0, 0.8325], ["Al", "4c", 0.2507, 0, 0.3324], ["Al", "4d", 0, 0.2488, 0.2498], ["Al", "4e", 0.5, 0.2498, 0.9158], ["Al", "8f", 0.2526, 0.2494, 0.0832], ["Ge", "2a", 0, 0, 0.5029]], "relaxed_in": "r²SCAN", "starting_structure": "a calculated one from the Alexandria database"}, "ground_state": {"method": "r²SCAN", "program": "dft", "energy_above_hull_meV_per_atom": 65, "magnetic_order": "none"}, "notes_on_the_results": {"notes": ["The gradients are for atoms at rest. Vzz is the tensor's principal value of largest size, in 10²¹ V/m², and η its asymmetry. C_Q is the size of eQVzz/h, for ²⁷Al, which has spin 5/2 and Q = +146.6 mb (Stone, IAEA, INDC(NDS)-0833, 2021). A site's number counts its element's sites in the structure's order. None is given as a value, since a gradient at Al didn't settle.", "The gradient at Al1 didn't settle, since its Vzz of about +0.09 changes by 0.06 on a coarser mesh of k-points.", "The gradient at Al2 didn't settle, since its Vzz of about −0.04 changes by 0.08 on a coarser mesh of k-points.", "At Al3, Vzz = +0.33 along its bonds to Al and Ga and η = 0.37, so ²⁷Al has C_Q = 1.17 MHz and its highest NQR line at 0.341 MHz. A coarser mesh of k-points changes it by 24%.", "At Al4, Vzz = +0.52 along its bonds to Al and Ge and η = 0.28, so ²⁷Al has C_Q = 1.83 MHz and its highest NQR line at 0.540 MHz. A coarser mesh of k-points changes it by 14%.", "At Al5, Vzz = +1.10 at 22° to its shortest bond (to Ge) and η = 0.83, so ²⁷Al has C_Q = 3.90 MHz and its highest NQR line at 1.06 MHz.", "The gradient at Al6 didn't settle, since its Vzz of about +0.16 changes by 0.05 on a coarser mesh of k-points.", "At Al7, Vzz = +0.65 at 76° to its shortest bond (to Al) and η = 0.46, so ²⁷Al has C_Q = 2.32 MHz and its highest NQR line at 0.670 MHz. A coarser mesh of k-points changes it by 12%.", "By Löwdin's projections, Al4's p orbital along the axis of Vzz holds 0.64 electrons, and the two across it 0.68 each on average; Al5's p orbital along the axis of Vzz holds 0.61 electrons, and the two across it 0.68 each on average; Al7's p orbital along the axis of Vzz holds 0.63 electrons, and the two across it 0.67 each on average. These counts move charge from anions to cations, so they compare only between sites with like neighbours, and to about 0.03 electron. In our tests an imbalance of under 0.2 electron followed the gradient poorly.", "Vzz at other sites: Ga +3.01, Ge +2.09.", "At another element's site that isn't called unsure, a coarser mesh of k-points may change the gradient by up to a quarter, or by 0.04 × 10²¹ V/m² where it is small."]}, "run_times": {"this_property": ["r²SCAN single point with electric field gradients, 2 runs (16 atoms): 8 s (360 k-points) and 16 s (847 k-points) on 16 vCPUs (AMD EPYC).", "r²SCAN single point (16 atoms, 864 k-points): 25 s on 16 vCPUs (AMD EPYC).", "Together these used 13 vCPU-minutes."]}}